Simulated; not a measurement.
{"formula": "La2Pt4AuAl3", "space_group": "P-4m2", "property": "Mössbauer parameters", "of": {"nucleus": "197Au"}, "method": {"name": "r²SCAN", "program": "dft", "known_error": "Those of linear gold(I) were 11 to 38% too small, and those of square-planar gold(III) up to 1.9 mm/s off, most of all where the measured one is near zero."}, "notes": ["Spin–orbit coupling is left out, which can move the gradients at and beside Pt and Au. In our tests it moved some heavy elements' by next to nothing, and Bi's in Bi₂Se₃ by over half.", "The line was fitted to shifts from −1.47 to +2.45 mm/s, so one outside that range may be further off."], "structure": {"cell": {"a": 4.172, "c": 11.329}, "sites": [["La", "2g", 0, 0.5, 0.2554], ["Pt", "1a", 0, 0, 0], ["Pt", "1b", 0.5, 0.5, 0], ["Pt", "2g", 0, 0.5, 0.6591], ["Au", "1c", 0.5, 0.5, 0.5], ["Al", "1d", 0, 0, 0.5], ["Al", "2g", 0, 0.5, 0.8784]], "relaxed_in": "r²SCAN", "starting_structure": "a calculated one from the Alexandria database"}, "values": {"sites": {"Au": {"isomer_shift_mm_per_s": null, "quadrupole_splitting_mm_per_s": 0.01, "Vzz_1e21_V_per_m2": 0.053, "asymmetry": 0, "Vzz_axis": "along c"}}}, "ground_state": {"method": "r²SCAN", "program": "dft", "energy_above_hull_meV_per_atom": 66, "magnetic_order": "none"}, "notes_on_the_results": {"notes": ["The parameters are for atoms at rest. Velocities are for the γ ray of 77.3 keV. The splitting has the sign of eQVzz, for the ground level's tabulated quadrupole moment Q of +547 mb (Stone, IAEA, INDC(NDS)-0833, 2021).", "At Au the isomer shift comes out as +3.20 mm/s.", "By Löwdin's projections in the DFT code, Au's d orbitals hold 9.63 electrons, and dxy + dx²−y² − (dxz + dyz)/2 − dz² is −0.02, with z along the axis of Vzz. These counts move charge from anions to cations, so they compare only between sites with like neighbours, and to about 0.03 electron. A positive imbalance makes Vzz more positive, but uneven p orbitals, which aren't counted, often outweigh it.", "The isomer shift is against a source in Pt, from the density at the nucleus by a straight line that is fitted to the measured shifts of 12 sites. It misses those by nearly a fifth of their range, so the shift isn't given as a value."]}, "run_times": {"this_property": ["r²SCAN single point with electric field gradients (10 atoms, 1,960 k-points): 3.4 min on 4 vCPUs (Intel Xeon).", "r²SCAN single point with electric field gradients on a coarser k-mesh as a check (10 atoms, 968 k-points): 1.9 min on 4 vCPUs (Intel Xeon).", "r²SCAN single point (10 atoms, 432 k-points): 38 s on 4 vCPUs (AMD EPYC).", "Together these used 24 vCPU-minutes."]}}